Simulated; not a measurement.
{"formula": "AgCoO2", "space_group": "P6_3/mmc", "property": "relaxed structure and formation energy", "method": {"name": "r²SCAN+U (U = 2.3 eV on Co)", "program": "dft", "known_error": "On oxides and halides with a U in our tests, it missed measured formation enthalpies by 0.03 eV per atom and volumes by 1% on average. Its competing phases and elements may have used one too. Put on one zero, their energies agreed within 0.13 meV per atom in nine of ten, but about one magnetic run in fifty ended in another state."}, "notes": ["A learned potential took the relaxation's first steps, and DFT finished it. No distortion of lower symmetry was looked for, except any that an order of spins or orbitals brings, so the crystal may be unstable against one.", "The hull is built from a list of measured and predicted phases of these elements, in the same method. Most of those were relaxed by a learned potential and then loosely by DFT, which in a few left the potential's cell as it was.", "The energies of the metals with a U, and of O₂, F₂ and Cl₂, each have a shift that is fitted to measured formation enthalpies.", "The formation energy is relative to fcc Ag, Co's fitted energy and O₂'s fitted energy.", "The relaxed crystal is itself among the listed phases, one from the Materials Project.", "r²SCAN+U puts Cu's and Ag's filled d levels too high, so such a compound's gap is typically 0.8 to 1.5 eV too narrow, and can close."], "caution": "Some of these results are doubtful; see the notes after them.", "structure": {"cell": {"a": 2.867, "c": 12.254}, "sites": [["Ag", "2c", "1/3", "2/3", 0.25], ["Co", "2a", 0, 0, 0], ["O", "4f", "1/3", "2/3", 0.0784]], "relaxed_in": "r²SCAN+U (U = 2.3 eV on Co)", "before_relaxation": {"source": "a calculated one from the Materials Project", "space_group": "P6_3/mmc", "cell": {"a": 2.862, "c": 12.286}, "sites": [["Ag", "2c", "1/3", "2/3", 0.25], ["Co", "2a", 0, 0, 0], ["O", "4f", "1/3", "2/3", 0.078]]}}, "values": {"formation_energy_eV_per_atom": -0.935, "energy_above_hull_meV_per_atom": 0, "band_gap_eV": 1.74, "gap_is_direct": false, "least_direct_gap_eV": 2.39, "density_g_per_cm3": 7.57, "volume_Å3_per_atom": 10.9, "magnetic_order": "none", "dimensions_of_bonding": 3, "is_polar": false, "nearest_neighbours_Å": {"Co–O": 1.91, "Ag–O": 2.1}, "neighbours": {"Ag": "2 O at 2.10 Å (180° apart) and 6 Ag at 2.87 Å", "Co": "6 O at 1.91 Å [CoO₆ octahedron, angles 83 to 97°]", "O": "3 Co at 1.91 Å and 1 Ag at 2.10 Å"}, "shortest_distances_of_other_pairs_Å": {"Co–Co": 2.87, "Ag–Co": 3.48}, "lowest_mixture_of_other_formulas": [{"formula": "Co3O4", "space_group": "Fd-3m", "share_of_atoms": 0.583, "formation_energy_eV_per_atom": -1.309, "structure_is_from": "the Materials Project"}, {"formula": "Ag2O", "space_group": "Pn-3m", "share_of_atoms": 0.25, "formation_energy_eV_per_atom": -0.197, "structure_is_from": "the Materials Project"}, {"formula": "AgO", "space_group": "P2_1/c", "share_of_atoms": 0.167, "formation_energy_eV_per_atom": -0.23, "structure_is_from": "the Materials Project"}], "energy_above_that_mixture_meV_per_atom": -84}, "notes_on_the_results": {"notes": ["Through its 6 O, Co shares edges with 6 Co. That count leaves out Ag.", "Another structure of this formula, one from the Materials Project in space group R-3m, is level with the crystal, and has nearly the same volume.", "This is the lowest state found from six collinear starts. With the two compared states relaxed and with the full k-points, the best magnetic state is antiferromagnetic, with moments of up to 2.0 μB, and lies 554 meV per Co higher.", "Occupations of the d shells' natural orbitals, out of 1 for each spin, with U = 2.3 eV on Co: Co, 0.99 × 3, 0.33 × 2 in both spins.", "A run that starts from free atoms' orbitals, with high parallel spins, ends instead in a metal with moments of 1.9 μB. That lies 208 meV per atom above the lowest state that a search of the orbitals finds, with both on a starting guess that a learned potential had relaxed and DFT hadn't.", "The band gap is indirect, from a point near k = (0.38, 0.19, 0) to a point near k = (0.31, 0, 0). The least direct gap lies at a point near k = (0.28, 0, 0). Here k is in the reciprocal axes of the conventional cell."]}, "run_times": {"relaxation_and_ground_state": ["r²SCAN+U single point, 19 runs: from 6 s (8 atoms, 98 k-points, light settings) to 78 s (16 atoms, 150 k-points, spin-polarised, light settings) on 4 vCPUs (AMD EPYC), summing to 7.3 min.", "r²SCAN+U single point (16 atoms, 462 k-points, spin-polarised): 35 s on 16 vCPUs (AMD EPYC).", "r²SCAN+U search for the lowest filling of the orbitals, 2 runs (8 atoms, 50 k-points, spin-polarised, light settings): 68 s to 4.0 min each on 4 vCPUs (AMD EPYC).", "r²SCAN+U relaxation (8 atoms, 128 k-points, 5 steps): 14 s on 4 vCPUs (AMD EPYC).", "r²SCAN+U relaxation, 2 runs (16 atoms, spin-polarised): 29 s (100 k-points, 9 steps) and 49 s (192 k-points, 6 steps) on 16 vCPUs (AMD EPYC).", "r²SCAN+U single point with band energies, 2 runs (8 atoms, 507 k-points): 18 s (bands at 80 k-points) and 18 s (bands at 40 k-points) on 4 vCPUs (AMD EPYC).", "Together these used 83 vCPU-minutes."]}}